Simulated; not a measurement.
{"formula": "BeCdSi2P4", "space_group": "I-4", "property": "refractive index and optical absorption", "method": {"name": "r²SCAN by independent particles, moved to HSE06's gap, without excitons, local fields, phonons or spin–orbit coupling", "program": "dft", "known_error": "In our tests on 54 crystals with direct gaps over 1.2 eV, it missed the refractive index measured below the gap by 3% on average, while Abbe numbers were about a quarter too high, and absorption near the edge was often only half the measured."}, "notes": ["The onsets share the error of HSE06's gap. In our tests on 150 semiconductors to which it gave 1 to 4 eV, HSE06 missed the measured gap by 0.3 eV on average, and was up to about 1 eV too narrow in ionic ones.", "The remaining notes are on the crystal's structure and ground state.", "The gap in r²SCAN is typically 20 to 30% too narrow, by our tests."], "caution": "Some of these results are doubtful; see the notes after them.", "values": {"refractive_index_at_long_wavelengths": 3.01, "electronic_permittivity": 9.05, "refractive_index_at_589_nm": 3.32, "refractive_index_at_589_nm_by_polarisation": {"across c": 3.3, "along c": 3.35}, "birefringence_at_long_wavelengths": 0.027, "birefringence_at_589_nm": 0.048, "abbe_number": null, "onset_of_direct_absorption_at_1_per_μm_eV": 2.58, "onset_above_band_gap_eV": 0.53, "onset_of_direct_absorption_at_10_per_μm_eV": 3.01, "direct_absorption_at_589_nm_per_μm": 0.036, "efficiency_of_an_ideal_solar_cell_0.5_μm_thick_by_direct_absorption_percent": 11.0}, "structure": {"cell": {"a": 5.375, "c": 10.466}, "sites": [["Be", "2a", 0, 0, 0], ["Cd", "2c", 0, 0.5, 0.25], ["Si", "2b", 0, 0, 0.5], ["Si", "2d", 0, 0.5, 0.75], ["P", "8g", 0.2257, 0.2667, 0.8856]], "relaxed_in": "r²SCAN", "starting_structure": "a calculated one from the Open Quantum Materials Database"}, "ground_state": {"method": "r²SCAN", "program": "dft", "energy_above_hull_meV_per_atom": 48, "magnetic_order": "none"}, "notes_on_the_results": {"notes": ["Every transition is moved up by 0.38 eV, which makes the least direct gap 2.07 eV, as in HSE06. That is also its band gap, to within 0.02 eV.", "The transition across r²SCAN's least direct gap, at Γ, is forbidden or nearly so: its Kane energy 2|p|²/m is under 0.01 eV. The first transition at that point whose mean Kane energy is 1 eV or more lies 1.83 eV higher.", "Direct absorption that is under 1 per μm, but can still matter in a thick piece, begins at the least direct gap of 2.07 eV.", "Some polarisation reaches 1 per μm at 2.52 eV, and at 2.67 eV all of them do, a spread of 0.15 eV. By axis, it is first reached at 2.52 eV across c and 2.67 eV along c.", "Up to 9 eV, the mean ε₂, smoothed, has a peak of 20 at 4.8 eV.", "Light of 589 nm lies above the direct gap, so the index there is the real part of a complex one, which we haven't tested and which can change fast with the wavelength. The mean index rises by 0.3124 from 656 to 486 nm, for an Abbe number of 7.4, which doesn't count, since the crystal absorbs at or near those wavelengths.", "Sunlight (AM1.5G) offers 13.4 mA/cm² above the band gap of 2.05 eV, of which a film 500 nm thick on a mirror, with no reflection at its front, absorbs 6.9. With only the radiative loss of a perfect absorber with that gap, a film's efficiency would be 11.0%."]}, "run_times": {"this_property": ["HSE06 single point with band energies (8 atoms, 75 k-points, bands at 3 k-points): 20 s on 16 vCPUs (AMD EPYC).", "r²SCAN single point with independent-particle optics, 2 runs (8 atoms, 128 k-points): 7 s (1 k-point for the optics, 14 empty bands) and 60 s (31 empty bands) on 4 vCPUs (AMD EPYC).", "Together these used 9.8 vCPU-minutes."]}}